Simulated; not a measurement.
{"formula": "Zn3Se2S", "space_group": "Cc", "property": "point defect", "of": {"defect": "Zn vacancy", "site": ["Zn", "4a", 0.0186, 0.4165, 0.0135]}, "method": {"name": "HSE06 supercell at one k-point, with the atoms held where r²SCAN left them after a search in PBEsol, and corrected for its size", "program": "VASP 6.6.1, with our DFT code for the band gap and the permittivities, and pydefect 0.10.1 for the correction", "known_error": "This sort of defect wasn't checked systematically, but donors' levels deeper than 0.1 eV were 0.3 eV from measured ones on average, and anion vacancies' 0.5 eV; it binds localised holes less deeply than our study in r²SCAN, by up to 2 eV in the widest gaps."}, "notes": ["Charges from +4 to −2 were calculated, in a supercell of 48 atoms whose images lie 10.4 Å apart. There, at one mean-value k-point, away from Γ, VASP relaxed 39 defect structures with PBEsol, and then, with r²SCAN, the best at each charge that the defect held. A relaxation stops, often at its first step in the second functional, once it is predicted to gain under 4 meV more in the first or 8 meV in the second, and that gain is counted. One that runs out of steps may have up to 50 meV left. The size correction (after Kumagai and Oba) uses a static permittivity of 9.2. Of three sites it is on the one that is lowest at a charge of −2, by 0.02 and 0.03 eV in PBEsol. Its other charges were started only there, and on another site its levels may differ.", "VASP then ran HSE06 on six of the defect's structures and on the perfect cell, with the atoms held. Those are the states that were stable in r²SCAN or might become so, and the hybrid hasn't tested any other charge. The valence-band top is the perfect cell's highest level, moved by r²SCAN's step from its k-point to the true top, and the gap of 2.7 eV is HSE06's by our DFT code.", "At a charge of 0 or above, the vacancy's holes can bond the anions around it in many ways. So further starting structures brought those anions together, or moved one towards the empty site. The most promising new structures, if any, were also relaxed in r²SCAN, and count where it finds them clearly lower. A still lower one isn't ruled out.", "Only the nearest neighbours are listed, so longer bonds may be left out.", "The remaining notes are on the crystal's structure and ground state.", "The gap in r²SCAN is typically 20 to 30% too narrow, by our tests."], "caution": "Some of these results are doubtful; see the notes after them.", "values": {"host_band_gap_eV": 2.67, "stable_charges": [2, 0, -1, -2], "further_charges_may_be_stable": true, "transition_levels": [{"charges": "+2/0", "above_valence_band_eV": 0.39, "below_conduction_band_eV": 2.28}, {"charges": "0/-1", "above_valence_band_eV": 0.6, "below_conduction_band_eV": 2.07}, {"charges": "-1/-2", "above_valence_band_eV": 0.93, "below_conduction_band_eV": 1.74}]}, "structure": {"cell": {"a": 6.825, "b": 11.823, "c": 6.822, "beta": 109.44}, "sites": [["Zn", "4a", 0, 0.0775, 0], ["Zn", "4a", 0.0034, 0.2432, 0.513], ["Zn", "4a", 0.0186, 0.4165, 0.0135], ["Se", "4a", 0.3817, 0.084, 0.1335], ["Se", "4a", 0.3826, 0.2521, 0.6334], ["S", "4a", 0.3823, 0.4187, 0.1342]], "relaxed_in": "r²SCAN", "starting_structure": "a calculated one from the Alexandria database"}, "ground_state": {"method": "r²SCAN", "program": "our DFT code", "energy_above_hull_meV_per_atom": 5, "magnetic_order": "none"}, "notes_on_the_results": {"notes": ["A hybrid can put a charge's structures and spins in another order than r²SCAN does, and tends to favour bonds between anions. So any other one that r²SCAN had relaxed was to be repeated too, if by r²SCAN's differences of energy it would come within 0.2 eV of being stable in HSE06, within 0.5 eV at a charge that HSE06 hadn't yet run, or within 0.8 eV where it has more such bonds than r²SCAN's choice. That added one run, at a charge of +2. For the charge of +2, a state with one fewer such bond lies 0.04 eV below the first one that HSE06 ran, and takes its place. r²SCAN had put it 0.07 eV above its own choice. One further state at a charge of +3 was left out, since r²SCAN holds its carriers only loosely. It may be stable all the same.", "As the Fermi level rises through the gap, the defect's charge goes from +2 to 0, then −1, then −2. (+2/0) lies 0.39 eV above the valence-band top and 2.28 eV below the conduction-band bottom. It takes more than one electron at once (negative U), and there the charge +1 lies 0.93 eV higher. (0/−1) lies 0.60 eV above the valence-band top and 2.07 eV below the conduction-band bottom. (−1/−2) lies 0.93 eV above the valence-band top and 1.74 eV below the conduction-band bottom.", "Counting from the valence-band top, the study from r²SCAN's energies, in the same gap, has (+2/−1) unsettled at 0.28 eV; (−1/−2) at 1.15 eV. That study's energy at a charge of −1 isn't plain r²SCAN's, whose self-interaction tends to spread a carrier. The trapped hole's energy is taken from its orbital, as calculated in the same structure without that carrier.", "At a charge of −2, its nearest S (at first 2.34 Å away) moves by under 0.05 Å on average, and its 3 nearest Se (at first 2.45 Å away) move about 0.1 Å inwards. At a charge of −1, with one unpaired electron and 54% of the atoms' spin on one Se, its nearest S (at first 2.34 Å away) moves about 0.05 Å inwards, and its 3 nearest Se (at first 2.45 Å away) move by up to 0.1 Å outwards and 0.2 Å inwards. At a charge of 0, its nearest S (at first 2.34 Å away) moves about 0.05 Å inwards, and its 3 nearest Se (at first 2.45 Å away) move by 0.1 to 0.6 Å inwards, and two Se have formed a bond of 2.46 Å. At a charge of +2, one Se atom nearby moves 1.9 Å towards the site, and then has 2 Se at 2.39 Å.", "At a charge of −1 a carrier has a wide orbital, which in so small a cell gains up to 0.13 eV too much by exchange with itself, so it may be bound that much less. With self-interaction taken out, the study in r²SCAN traps a hole 1.15 eV from the valence-band top, at a charge of −1. Methods can differ by half an eV or more on such a carrier, even on one structure.", "HSE06 often makes so wide a gap too narrow, by a few tenths of an eV or, in the widest, by over 2 eV, so levels may lie further from one edge or both than is given, and one just inside the true gap may be missed."]}, "run_times": {"this_property": ["Our DFT code, r²SCAN single point (12 atoms, 36 k-points): 8 s on 4 vCPUs (AMD EPYC 9R45).", "Our DFT code, HSE06 single point with band energies (12 atoms, 36 k-points, bands at 1 k-point): 87 s on 16 vCPUs (AMD EPYC).", "Our DFT code, r²SCAN single point with band energies (12 atoms, 80 k-points, bands at 4 k-points): 19 s on 4 vCPUs (Intel Xeon).", "Our DFT code, r²SCAN DFPT Γ-point phonons, permittivity and Born charges with their ground state (12 atoms, 4×4×4 k-mesh, 6×6×6 k-mesh for the density and further k-points of its own for the field's response): 2.6 min on 16 vCPUs (AMD EPYC).", "pydefect, finite-size charge corrections, 47 runs: 2 to 5 s each on 4 vCPUs, summing to 2.0 min.", "Its runs, timed or not, include those on the perfect crystal, and the semilocal search for the defect's structures."]}}